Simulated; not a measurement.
{"formula": "Y3ScSn2C", "space_group": "Immm", "property": "orbital make-up of the electronic states", "method": {"name": "r²SCAN, with Löwdin's projections of the states", "program": "our DFT code", "known_error": "In our tests on 61 crystals, our DFT code and VASP agreed within 0.05 eV on a centre and 1 point on a share nine times in ten, but another choice of orbitals often changes a share by 10 to 60% of itself, and typically moves a centre by 0.1 eV, or by 0.3 for an early metal's d and 0.7 for a metal's p."}, "notes": ["Our DFT code projects the states on free atoms' orbitals, made orthogonal by Löwdin's method, and our own script averages over energy, so counts and shares are approximate.", "A shell's centre is the mean energy of the middle 80% of its filled states, over all its element's atoms, and its marks are the means around their 10% and 90% points. Its count includes its share of the bonds, so a formally empty shell has one too.", "Energies are from the Fermi level, and states are counted down to −17 eV. A shell may have gaps between its marks, so its centre is a mean and needn't be a level. Weight in a distant band can pull a mark far out, and the centre too.", "Densities of states are of both spins, and are converged to about 5%, except beside narrow peaks and in dips. Those at the Fermi level are averaged over about 0.1 eV, so beside a steep edge they take in its tail.", "The rest of the states lies in shells that aren't named, such as most elements' outer s, or in no orbital, as between the atoms. Most metals' empty p shells aren't projected on, so their neighbours' counts and shares take in part of that weight.", "The d shells of Y and Sc are wide enough to take in part of the neighbours' states, so their weight in the filled states and at the Fermi level can be too high.", "These states are calculated without spin–orbit coupling, which would split Sn 5p."], "caution": "The crystal's structure or ground state is in some doubt; see the notes after the results.", "values": {"filled_shells": {"Y 4d": {"electrons_per_atom": 1.9, "centre_eV": null, "lower_mark_eV": null, "upper_mark_eV": -1.0}, "Sc 3d": {"electrons_per_atom": 1.7, "centre_eV": -2.24, "lower_mark_eV": null, "upper_mark_eV": -1.1}, "Sn 5s": {"electrons_per_atom": 1.4, "centre_eV": -7.49, "lower_mark_eV": -7.9, "upper_mark_eV": -6.3}, "Sn 5p": {"electrons_per_atom": 3.3, "centre_eV": -2.03, "lower_mark_eV": -3.5, "upper_mark_eV": -1.2}, "C 2p": {"electrons_per_atom": 3.4, "centre_eV": -2.54, "lower_mark_eV": -3.8, "upper_mark_eV": -1.5}}, "states_at_the_fermi_level_per_eV_per_atom": 0.056, "mean_states_per_eV_per_atom_in_ranges_from_the_fermi_level": {"−1.5 to 0 eV": 0.36, "−0.3 to 0 eV": 0.044, "0 to 0.3 eV": 0.21, "0 to 1.5 eV": 0.65}, "shares_at_the_fermi_level_percent": {"Y 4d": 58, "Sn 5p": 17, "Sc 3d": 16, "C 2p": 3, "Sn 5s": 1, "the rest": 5}, "states_at_the_fermi_level_per_eV_per_atom_of_its_element": {"Y 4d": 0.075, "Sc 3d": 0.064, "Sn 5s": 0.002, "Sn 5p": 0.033, "C 2p": 0.012}}, "structure": {"cell": {"a": 4.559, "b": 4.758, "c": 15.879}, "sites": [["Y", "2a", 0, 0, 0], ["Y", "4j", 0.5, 0, 0.3408], ["Sc", "2c", 0.5, 0.5, 0], ["Sn", "4j", 0.5, 0, 0.1393], ["C", "2d", 0.5, 0, 0.5]], "relaxed_in": "r²SCAN", "starting_structure": "a calculated one from the Alexandria database"}, "ground_state": {"method": "r²SCAN", "program": "our DFT code", "energy_above_hull_meV_per_atom": 12, "magnetic_order": "none"}, "notes_on_the_results": {"notes": ["Part of Y 4d lies far down, among the s bands, which pull its lower mark down to −7.2 eV, and can pull its centre too, which comes out at −2.53 eV, so neither is given as a value.", "Part of Sc 3d lies far down, among the s bands, which pull its lower mark down to −6.3 eV, so that isn't given as a value.", "Within 1.5 eV of the Fermi level the density of states, per eV and atom and averaged over about 0.1 eV, is highest (1.09) at +0.55 eV. It stays above half of that from +0.33 to +0.88 eV. Within 1.5 eV of the Fermi level it is lowest (0.036) at −0.10 eV.", "The remaining notes are on the crystal's structure and ground state.", "The ground state's bands, in r²SCAN, touch or overlap only slightly, and that functional can close a real gap."]}, "run_times": {"this_property": ["Our DFT code, r²SCAN single point with density of states (7 atoms, 8×8×8 k-mesh, 15×15×15 k-mesh for the density of states): 25 s on 16 vCPUs (AMD EPYC)."]}}